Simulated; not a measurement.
{"formula": "CaMgSi", "space_group": "P-62m", "property": "band gap under pressure", "method": {"name": "r²SCAN, from cells of slightly less and more volume with the shape and atoms relaxed, at 0 K", "program": "dft", "known_error": "In our tests of r²SCAN on nine mostly stiff crystals without moments, the gap's dE/d ln V was on average 1.0 eV from the measured one and its dE/dP 7 meV per GPa, though a soft crystal's error per GPa can be many times that."}, "caution": "Some of these results are doubtful; see the notes after them.", "values": {"gap_slope_with_pressure_meV_per_GPa": -16.9, "gap_slope_with_log_volume_eV": 0.9, "least_direct_gap_slope_with_log_volume_eV": 0.9, "hydrostatic_bulk_modulus_GPa": 53.4}, "structure": {"cell": {"a": 7.273, "c": 4.456}, "sites": [["Ca", "3f", 0.4235, 0, 0], ["Mg", "3g", 0.7486, 0, 0.5], ["Si", "1a", 0, 0, 0], ["Si", "2d", "1/3", "2/3", 0.5]], "relaxed_in": "r²SCAN", "starting_structure": "a calculated one from the Open Quantum Materials Database"}, "ground_state": {"method": "r²SCAN", "program": "dft", "energy_above_hull_meV_per_atom": 13, "band_gap_eV": 0.12, "magnetic_order": "none"}, "notes_on_the_results": {"notes": ["With 1% less and more volume (steps of 0.01 in ln V), and the shape and atoms relaxed, the pressure changes by +0.54 and −0.52 GPa, which is a bulk modulus of 53.4 GPa. Each 1% of volume changes a by 0.34% and c by 0.33%.", "The r²SCAN gap changes by −9 meV when squeezed and by +9 meV when stretched, so dE/d ln V is 0.90 eV and dE/dP is −16.9 meV per GPa.", "The gap stays direct, so the least direct gap has nearly the same slope.", "A slope of under 1 eV in the volume is within the method's error, so even its sign is unsure.", "The remaining notes are on the crystal's structure and ground state.", "The crystal lies 13 meV per atom above another structure of this formula, a measured one (COD 4000954) in space group Pnma.", "In r²SCAN, a gap as narrow as this crystal's is often half the real one, or less."]}, "run_times": {"this_property": ["r²SCAN relaxation in a fixed cell, 5 runs (9 atoms, 225 k-points): from 7 s (1 step) to 23 s (3 steps) on 4 vCPUs, summing to 72 s.", "r²SCAN single point with band energies, 3 runs (9 atoms, 175 k-points, bands at 78 k-points): 16 to 20 s each on 4 vCPUs (AMD EPYC), summing to 55 s.", "Together these used 8.5 vCPU-minutes."]}}